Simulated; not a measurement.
{"formula": "PdPtAgZn", "space_group": "P4mm", "property": "optical response and colour of a metal", "method": {"name": "r²SCAN", "program": "dft", "known_error": "In our tests on 21 metals, its reflectance near 633 nm missed the measured one by 4 percentage points in the median, but by 19 to 28 in copper, TiN and AuAl₂, and in an earlier test by 38 in VN."}, "notes": ["The spectrum is that of independent particles, without local fields or spin–orbit coupling. The free electrons' damping isn't calculated, but taken as 0.1 eV. The transitions between bands are smeared by 0.1 eV, and their lifetimes, which would smooth peaks and dips, are left out.", "A reflectance is a flat surface's at normal incidence, and the colour is that of its mirror reflection in daylight. They and ε are means over polarisations. The film is free-standing and has that mean ε, and the sunlight is AM1.5G. The sphere is far smaller than the wavelength, and a value for a range is a mean over photon energy.", "r²SCAN puts the filled d bands of Ag too high, so any transitions from them begin too low, in a true metal by some tenths of an eV.", "The lowest plasmon is taken as the first energy at which ε₁ rises through zero with an ε₂ under 2, or under 5 if that zero is sharp."], "structure": {"cell": {"a": 2.897, "c": 7.178}, "sites": [["Pd", "1a", 0, 0, 0], ["Pt", "1a", 0, 0, 0.4472], ["Ag", "1b", 0.5, 0.5, 0.7264], ["Zn", "1b", 0.5, 0.5, 0.2227]], "relaxed_in": "r²SCAN", "starting_structure": "a calculated one from the Alexandria database"}, "values": {"unscreened_plasma_energy_of_free_electrons_eV": 7.09, "least_unscreened_plasma_energy_over_polarisations_eV": 7.01, "polarisation_of_plasmon_and_onset": "none, as they are those of the mean ε", "lowest_plasmon_eV": null, "interband_onset_eV": null, "reflectance_percent": {"450 nm": 55, "550 nm": 55, "633 nm": 60, "650 nm": 61}, "permittivity_at_633_nm": {"ε1": -6.4, "ε2": 16}, "interband_ε2": {"0.5 eV": 16, "0.75 eV": 12, "1 eV": 13, "1.25 eV": 12, "1.5 eV": 15, "2 eV": 15, "3 eV": 10, "5 eV": 4.9}, "plasmonic_quality_−ε1/ε2_at_633_nm": 0.4, "colour_CIELAB": {"L*": 80, "a*": 3, "b*": 1, "C*": 3}, "sunlight_absorbed_by_an_opaque_piece_percent": 34, "daylight_through_a_10_nm_film_percent": 29, "width_of_hyperbolic_range_eV": 0.0, "absorption_of_a_small_sphere_in_water_um2_per_um3": {"400 to 700 nm": 20, "700 to 1350 nm": 5.9}, "mean_interband_ε2_from_800_to_2500_nm": 13}, "ground_state": {"method": "r²SCAN", "program": "dft", "energy_above_hull_meV_per_atom": 12, "magnetic_order": "none"}, "notes_on_the_results": {"notes": ["The free electrons' plasma energy is 7.09 eV (7.0 across c and 7.3 along c). The mean ε₁ first rises through zero at 5.29 eV, but with an ε₂ of 4.8 that is too damped to count as a plasmon. With such a loss a zero counts only if its width is under a fifth of its energy, and this one's width is more than that energy. The mean ε has no plasmon up to 24 eV.", "Up to 8 eV, the mean ε₂ of the transitions between bands has a local peak of 17 at 1.7 eV. It is already over 1 at 0.3 eV, the lowest energy that is looked at, so no onset is given.", "The absorption of a small sphere of it in water has no strong, clear peak between 0.5 and 5 eV, but rises to 75 μm² per μm³ by 5 eV. The sphere's plasmon needs ε₁ near −3.5 and a small ε₂.", "From 5.09 eV to 5.53 eV, ε₁ is negative for one polarisation and positive for another, and that is the widest of several such stretches. But to count as hyperbolic it has to be larger in size than ε₂ in both, and no such range is 0.05 eV wide. Within that stretch it comes nearest at 5.39 eV, where ε is 0.19 + 4.9i across c and −0.17 + 4.5i along c."]}, "run_times": {"this_property": ["r²SCAN single point with independent-particle optics (4 atoms, 968 k-points, 484-point k-mesh for the optics, 65 bands, k·p interpolation between the k-points): 50 s on 4 vCPUs (AMD EPYC)."]}}